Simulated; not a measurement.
{"formula": "Y2Pd3CuGe4", "space_group": "P-4m2", "property": "Bader charges", "method": {"name": "r²SCAN, with Bader's analysis of the density", "program": "our DFT code", "known_error": "In our tests on over 100 crystals, our DFT code's and VASP's mean charges of an element differed by 0.01 e in the median, and by about 0.3 e at most, in perchlorates, where our DFT code's match a calculation with all the electrons."}, "notes": ["Sites are numbered by element in the order of the structure's list, and are given only where an element's atoms differ by 0.05 e or more.", "A Bader charge is not an oxidation state: in a salt it's usually smaller, and in an alloy it also counts how the atoms share the space.", "Our own script averages the atoms' charges, and gives any maximum of the density on a bond between two like atoms of a non-metal or metalloid to those atoms.", "Electrons between the atoms, as in an electride, count as an atom's unless the density has a maximum there."], "structure": {"cell": {"a": 4.15, "c": 10.452}, "sites": [["Y", "2g", 0, 0.5, 0.2401], ["Pd", "1a", 0, 0, 0], ["Pd", "2g", 0, 0.5, 0.6356], ["Cu", "1b", 0.5, 0.5, 0], ["Ge", "1c", 0.5, 0.5, 0.5], ["Ge", "1d", 0, 0, 0.5], ["Ge", "2g", 0, 0.5, 0.8684]], "relaxed_in": "r²SCAN", "starting_structure": "a calculated one from the Alexandria database"}, "values": {"mean_charges_e": {"Y": 1.78, "Pd": -0.92, "Cu": -0.15, "Ge": -0.17}, "charges_of_unlike_sites_e": {"Pd1": -0.76, "Pd2": -0.99, "Ge1": 0.06, "Ge2": 0.05, "Ge3": -0.39}, "mean_basin_volumes_Å3": {"Y": 16.0, "Pd": 20.5, "Cu": 14.5, "Ge": 18.0}}, "ground_state": {"method": "r²SCAN", "program": "our DFT code", "energy_above_hull_meV_per_atom": 42, "magnetic_order": "none"}, "run_times": {"this_property": ["Our DFT code, r²SCAN single point with Bader charges (10 atoms, 486 k-points): 39 s on 4 vCPUs (AMD EPYC)."]}}